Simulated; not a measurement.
{"step": "Ir(CH2CHCH2)(CO)3* → Ir(CH2CHCH2)(CO)2* + CO*", "covered_by": "H*, 10 in the cell, or 5.5 a nm²", "face": "Ir(211)", "about": "Part of a network of reactions for the thermal atomic layer deposition of Ir on itself. The slab was cut from the crystal at rev-vdW-DF2's lattice (a = 3.859 Å), and is 8.5 Å thick, with its lowest 50% of atoms held. It has (111) terraces three atoms wide, between (100) steps. In rev-vdW-DF2's tests of this slab with Cl, CO and an adatom, a finer k-mesh than the energies' moved an energy of adsorption by up to 0.008 eV (0.4%), a wider cell (where the site was the same) by 0.009 eV (0.5%), and more held layers by 0.02 eV (1.2%), where the percentages are of those energies' mean size.", "method": "Plane-wave PAW DFT in our DFT code. rev-vdW-DF2 made the structures and vibrations, from starts that learned potentials proposed, and r²SCAN+rVV10, optB88-vdW and RPBE are single points on those structures. optB88-vdW is close kin to rev-vdW-DF2, so their agreement shows little. RPBE has no dispersion, so it binds large fragments too weakly, to the slab and to each other. A star marks what is adsorbed. Energies are electronic, with no zero-point energy unless they say so. PET-MAD ran with D3 dispersion. The slab is Ir120, with its lowest 60 atoms held, in a cell of 1.82 nm² by 25 Å, with a dipole correction. Its k-mesh is 2×2 shifted for structures and 2×2 shifted for energies, which are extrapolated from a Gaussian smearing of 0.2 eV. Each energy had a search for lower electronic states. rev-vdW-DF2's also tested for a magnet, and the other methods have spin only where it found one. In a bond or a structure the slab's atoms are marked (s) and the layer's (l), and z is from the slab's highest atom under the layer alone. Atoms count as bonded within 1.22 times the sum of their covalent radii plus 0.1 Å, and hollows of different stacking aren't told apart. Wavenumbers are with the slab held still, so by the reduced mass the stretch of a bond to one of its atoms is too low, by up to about half where that atom is much the lighter. The layer is held still too, so the stretch of a heavy atom's bond to one of its light atoms can be several times too low. The layer's copies are spectators, and whatever the equation names is added to them. Every structure has that same count, which stay whole on the slab but are arranged anew, and its energy is taken against the layer alone, as its own search arranged it, which needn't be the lowest way. What is added can squeeze the spectators into the rest of a small cell, which can cost more than on a wide face at this coverage. Only a metal atom that is added, bare or in a complex, may bond to spectators, and not if one of its ligands is their like. Any other bond to one counts as another species, and so as another step. Whether such a layer would form, or last at a process's temperature, isn't tested here. Each reactant and product is at its lowest found, in a cell of its own with the whole layer. But Ir(CH2CHCH2)(CO)3* was sought by landing the free molecule, so a lower form may lie behind a barrier. A path may pass through such a form, and the values still count from the given one.", "the_layer_alone_in_rev-vdW-DF2": {"copies_by_their_bonds": {"H to 2 Ir": 10}}, "search": "The learned potential PET-MAD began 18 scans and 40 guesses with the bonds half made, tried tops in 96 further arrangements of the spectators, and refined the lowest. DFT tried 3 of its lowest paths, and a lower one may exist. Moves between sites, of the spectators too, are taken to be faster than the step.", "known_errors": ["Against 15 barriers of small molecules on Ru, Rh, Ir and NiAl, derived from measurements (three are those of functionals that match molecular beams, one of them RPBE), the mean absolute error was 0.41 eV (46% of the mean size) in rev-vdW-DF2, 0.50 (55%) in r²SCAN+rVV10, 0.35 (39%) in optB88-vdW and 0.16 (18%) in RPBE. On average rev-vdW-DF2 put the 7 from the gas 0.56 eV (77%) too low, the 5 splittings on the surface 0.29 eV (31%) too low and the 3 recombinations 0.28 eV (22%) too high. In rev-vdW-DF2, 29 differences between them of over 0.2 eV (0.87 on average) were 58% off, and 86% had the right sign. So rev-vdW-DF2 missed our pass mark (0.2 eV and 25%, with differences under 50% off and 85% right in sign). RPBE met it. Trends between faces are barely tested. No measured case had a halogen, a precursor or a large ligand, or was on Mo or a silicide.", "In all 26 whole reactions that were checked against tabulated enthalpies (of metal halides, carbonyls and RuO₄), all four methods put the way from the gaseous precursor to the film too far uphill, by a mean 1.6 to 1.9 eV a molecule (47% to 57% of the mean size). Their spread doesn't show this error, and how it's shared among the steps is unknown.", "That check is of clean faces. Among spectators only two values were checked, water's binding among O on Ru and CO's barrier to burning among O on Rh (with 0.44 of a layer, against the measured 0.5), and the mean absolute error was 0.18 eV (20% of the mean size) in rev-vdW-DF2, 0.33 (37%) in r²SCAN+rVV10, 0.18 (21%) in optB88-vdW and 0.27 (30%) in RPBE. These are too few for a pass.", "A lower arrangement may exist. A fragment that is no step's reactant has seldom had such a start.", "Of 161 random states and tops on covered faces, a search twice as long from another seed found one lower by over 0.1 eV for 29 (18%), by 1.12 eV at most, and only a higher one for 25. It found one for 1 of the 2 that had none.", "In 14 random cases with no spin in the narrower cells, VASP's r²SCAN+rVV10 gave the saddles' heights over their two ends within 0.008 eV of this program's on average (1.0% of their mean size), and 0.04 eV at worst."], "outcome": "On the lowest proposed path DFT found no saddle, and its start relaxed straight to the products. The top is no stationary point: DFT relaxed it with its reacting coordinates held where PET-MAD's path was highest, and with springs on any other bond within the adsorbate that was about to part.", "entrance": "PET-MAD pressed the molecule through the layer onto the slab and lifted it off in several ways, and DFT relaxed only the highest point of the lowest one or two, with the height of its centre held and springs that keep its bonds from stretching far, which can raise it. A point whose layer then moved by over 0.8 Å is passed over, so the easiest way in may be lower. It lay 3.6 Å from the slab, and at -0.34 eV against the free molecule in rev-vdW-DF2. So no clear barrier over the gas was seen, but the potential may hide one further in.", "in_rev-vdW-DF2": {"apart": {"Ir(CH2CHCH2)(CO)3*": "Ir to 3 Ir; C to 1 Ir (×4)"}, "along_the_path": {"top": {"eV_against_the_top_on_the_structures_mesh": 0.0, "parting_Ir1–C14_Å": 3.13, "bonded": "Ir to 2 Ir; C to 1 Ir (×4)"}, "after": {"eV_against_the_top_on_the_structures_mesh": -0.1, "parting_Ir1–C14_Å": 2.86, "bonded": "Ir to 3 Ir; C to 1 Ir (×4)"}}, "at_the_top": {"bonds_to_the_slab_Å": {"Ir1–Ir(s)": [2.52, 2.7], "C2–Ir(s)": [2.16], "C5–Ir(s)": [2.2], "C10–Ir(s)": [2.03], "C14–Ir(s)": [1.86]}, "own_bonds_Å": {"C2–C5": 1.48, "Ir1–C7": 2.12, "C5–C7": 1.5, "Ir1–C10": 2.03, "C10–O11": 1.18, "Ir1–C12": 1.84, "C12–O13": 1.16, "C14–O15": 1.16}, "bader_charge_e": -0.31, "bader_charges_e": {"Ir1": 0.43, "C2": -0.12, "C5": -0.09, "C7": -0.14, "C10": 0.81, "O11": -1.08, "C12": 0.96, "O13": -1.08, "C14": 0.9, "O15": -1.1}, "work_function_eV": {"the_layer_alone": 5.71, "with_it": 5.42}, "wavenumbers_cm-1": "25i 50 59 61 81 86 94 129 147 163 183 223 363 371 384 405 426 439 461 478 482 499 511 525 580 668 774 840 904 980 1030 1057 1084 1162 1275 1378 1408 1795 1959 1988 2941 2961 2975 3010 3046", "to_the_nearest_spectators_Å": ["C2–H(l) 2.45", "C14–H(l) 2.58", "O11–H(l) 2.75"], "structure_Å": "Ir1 0.00 0.00 1.81; C2 2.07 3.05 1.80; H3 2.98 3.64 1.63; H4 1.48 3.46 2.63; C5 2.32 1.59 1.90; H6 3.36 1.28 1.75; C7 1.58 0.84 2.96; H8 1.20 1.47 3.77; H9 2.13 -0.02 3.36; C10 -1.25 -1.49 1.24; O11 -1.89 -2.27 1.86; C12 -1.27 1.08 2.61; O13 -2.06 1.80 3.06; C14 1.95 -2.44 1.94; O15 2.01 -2.76 3.05; Ir(s) -0.59 -1.02 -0.62; Ir(s) 1.47 0.92 -0.01; Ir(s) 0.89 3.48 0.05; Ir(s) 1.90 -1.87 0.16; H(l) 0.61 4.91 1.13; H(l) 3.63 -1.41 0.26; H(l) -4.47 -1.76 1.08"}}, "notes": ["On the clean face's lowest proposed path DFT found no saddle, as it only falls towards the products, so there is no top to compare.", "Where a top lies below the reactants or the products, the barrier is only the rise to the higher of those."], "doubts": ["Some of these results are doubtful; see the notes after them."], "notes_on_the_results": {"doubts": ["In rev-vdW-DF2 4 of 7 starts of Ir(CH2CHCH2)(CO)3* didn't stay as they were. The lowest of those became Ir(CH2CHCH2)(CO)2* + CO*, 0.32 eV below the given state, which may be short-lived.", "On PET-MAD 21 of 56 starts of Ir(CH2CHCH2)(CO)3* broke up, so it may split where it reaches the slab, as most of those starts put it in a ready hole in the layer. Its state is only the lowest that stayed whole.", "In rev-vdW-DF2 2 of 6 starts of Ir(CH2CHCH2)(CO)3* on the clean face didn't stay as they were. The lowest of those became Ir(CH2CHCH2)(CO)* + 2 CO*, 1.50 eV below the given state, which may be short-lived.", "On PET-MAD 45 of 112 starts of Ir(CH2CHCH2)(CO)3* on the clean face broke up, so it may split as it lands. Its state is only the lowest that stayed whole."]}, "run_times": ["a search for a fragment's layers with the learned potential PET-MAD (163 atoms): 3,599 s on 16 vCPUs (AMD EPYC).", "anneals by molecular dynamics, and relaxations with a learned potential, and not DFT (130 atoms): 64 s on one shared H100.", "relaxations with a learned potential, and not DFT (130 atoms): 1 s on one shared H100.", "rev-vdW-DF2 relaxation of a slab in our DFT code, 4 runs (130 atoms): 131 to 173 s each on 16 vCPUs (AMD EPYC).", "rev-vdW-DF2 single point on a slab in our DFT code, with a search for lower electronic states, 4 runs (130 to 145 atoms): 121 to 459 s each on 16 vCPUs (AMD EPYC).", "a search for a fragment's poses with the learned potential PET-MAD (135 atoms): 3,996 s on 16 vCPUs (Intel Xeon).", "a search for a step's saddles with the learned potential PET-MAD, 2 runs (135 to 145 atoms): 2,455 to 4,083 s each on 16 vCPUs (AMD EPYC).", "a search for a fragment's poses among spectators with the learned potential PET-MAD (145 atoms): 2,042 s on 16 vCPUs (Intel Xeon).", "rev-vdW-DF2 search for a saddle and its ends in our DFT code, with the learned potential PET-MAD choosing the steps (145 atoms): 5,727 s on 16 vCPUs (AMD EPYC).", "r²SCAN+rVV10 single point on a slab in our DFT code, with a search for lower electronic states, 2 runs (130 to 145 atoms): 370 to 549 s each on 16 vCPUs (AMD EPYC, Intel Xeon).", "optB88-vdW single point on a slab in our DFT code, with a search for lower electronic states, 2 runs (130 to 145 atoms): 129 to 171 s each on 16 vCPUs (AMD EPYC, Intel Xeon).", "RPBE single point on a slab in our DFT code, with a search for lower electronic states, 2 runs (130 to 145 atoms): 70 s each on 16 vCPUs (AMD EPYC).", "rev-vdW-DF2 force constants of an adsorbate by finite differences in our DFT code, 3 runs (145 atoms): 1,245 to 2,823 s each on 16 vCPUs (AMD EPYC, Intel Xeon)."]}